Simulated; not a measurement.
{"formula": "Y3Al5O12", "space_group": "Ia-3d", "property": "a dopant's or impurity's charge states, levels and formation energy", "of": {"defect": "K on Al's site", "site": ["Al", "16a", 0, 0, 0]}, "series": ["Guests on Al's site in Y3Al5O12 (Ia-3d)", "K on Al's site in different crystals"], "results": {"r²SCAN": {"method": {"name": "r²SCAN supercell at one k-point, searched from several starting structures in PBEsol, corrected for its size, and set against HSE06's band edges", "program": "VASP 6.6.1 for the supercells and the alignment of the band edges, and our DFT code for the host's permittivities, gap in HSE06 and competing phases, with our own scripts for the search, the relaxations and the size correction", "known_error": "As it's run here, against 16 measured levels of s and p elements on a site (12 in Si or Ge), this method was 0.09 eV off on average, or 7% of the gap (34% at worst), where guessing mid-gap is 31% off. That passed our mark. It gave no value for 2 more. The tests of the method as it's run here weren't blind: the calculation, and our rules for which values count, were refined after results on those cases had been seen, though nothing was fitted to them. Localised holes have come out as much as 0.8 eV too deep, which for Zn in Ga₂O₃ was 108% of the measured depth. Formation energies were checked only for 8 interstitial 3d metals in Si, and were 0.43 eV (16%) from measured ones on average, and mostly too low.", "formation_energies": "They are VASP's, all lowered by 0.06 eV, which is our DFT code's difference from it on single points at a charge of −2, each with its own elements. That is because VASP's PAW files here are lighter."}, "values": {"host_band_gap_in_HSE06_eV": 6.25, "stable_charges": null, "transition_levels": [{"charges": "+2/+1", "above_valence_band_eV": null, "below_conduction_band_eV": null}, {"charges": "+1/-1", "above_valence_band_eV": null, "below_conduction_band_eV": null}, {"charges": "-1/-2", "rests_on": "the carrier's orbital in the distorted cell without it, which avoids self-interaction", "above_valence_band_eV": 2.18, "below_conduction_band_eV": 4.07, "kind": "hole localised at the defect"}], "formation_energy_with_fermi_level_at_valence_band_top_eV": {"+2": 5.6, "+1": null, "0": 7.75, "-1": 7.86, "-2": 10.05}, "formation_energy_with_fermi_level_in_mid_gap_eV": 3.79, "growth_for_these_energies": {"favours_the_defect": "most", "chemical_potentials_from_elements_at_0_K_eV": {"K": -2.2, "Al": -6.85}, "in_equilibrium_with": ["O₂ gas at 1000 K and 1 bar", "solid KAlO₂ from the Materials Project", "solid YAlO₃ from the Materials Project"]}, "unpaired_electrons": {"+2": 0, "-1": 1, "-2": 0}, "capture_of_a_carrier": {"charge_before": -1, "captures": "electron", "zero_phonon_line_eV": 4.07, "relaxation_energy_eV": 1.43, "mean_phonon_energy_meV": 67, "huang_rhys_factor": 21.4, "classical_barrier_to_nonradiative_capture_eV": 1.23, "emission_peak_if_radiative_eV": 2.64, "emission_width_at_300_K_eV": 0.78}}, "bader_charges": {"method": "Bader's partition of r²SCAN's density in our DFT code, on VASP's structures and spins, in units of e. They are usually much smaller than formal charges.", "by_the_cell's_charge": {"+2": {"guest": 0.78, "atom_that_it_replaces": 2.61, "nearest_neighbours": [{"element": "O", "count": 6, "mean_charge": -1.31, "in_the_perfect_crystal": -1.64}]}, "−2": {"guest": 0.76, "atom_that_it_replaces": 2.61, "nearest_neighbours": [{"element": "O", "count": 6, "mean_charge": -1.57, "in_the_perfect_crystal": -1.64}]}}}, "second_code": {"method": "Our DFT code repeated the stable states in r²SCAN as single points on VASP's structures and spins, with its own PAW files and its own energies of the elements. It then searched each for a lower electronic state, with the spin free and the atoms held. The structures, the band edges, any change in a larger supercell and any hydrogen-like estimate are taken from the first calculation, so those aren't checked. For a localised carrier only the closed shell at its structure was repeated, since its energy is taken from that.", "levels_above_valence_band": {"(−1/−2)": {"VASP_eV": 2.18, "dft_eV": 2.17, "difference_as_percent_of_the_gap": -0.2}}, "formation_energy_from_the_elements_in_mid_gap": {"VASP_eV": 8.5, "dft_eV": 8.44, "difference_as_percent": -0.7}, "search_by_charge": {"+2": "It found no state more than 0.05 eV lower.", "−2": "It found no state more than 0.05 eV lower."}}}, "HSE06": {"method": {"name": "HSE06 supercell at one k-point, with the atoms relaxed from where r²SCAN left them after a search in PBEsol, and also from where the other hybrid did, and from its own state with a further hole, and corrected for its size", "program": "Our DFT code, after the semilocal runs in VASP 6.6.1, with our own scripts for the search, the relaxations and the size correction", "known_error": "As it's run here, against 18 measured levels of s and p elements on a site (13 in Si or Ge), this method was 0.08 eV off on average, or 9% of the gap (36% at worst), and mostly too high, where guessing mid-gap is 32% off. That passed our mark. The tests of the method as it's run here weren't blind: the calculation, and our rules for which values count, were refined after results on those cases had been seen, though nothing was fitted to them. It usually binds a localised hole less deeply than the study in r²SCAN does."}, "values": {"host_band_gap_eV": 6.28, "stable_charges": null, "transition_levels": [{"charges": "+2/0", "above_valence_band_eV": null, "below_conduction_band_eV": null}, {"charges": "0/-1", "above_valence_band_eV": 1.16, "below_conduction_band_eV": 5.12}, {"charges": "-1/-2", "above_valence_band_eV": 1.58, "below_conduction_band_eV": 4.7}], "capture_of_a_carrier": {"charge_before": -1, "captures": "electron", "zero_phonon_line_eV": 4.7, "relaxation_energy_eV": 1.49, "mean_phonon_energy_meV": 68, "huang_rhys_factor": 21.8, "classical_barrier_to_nonradiative_capture_eV": 1.74, "emission_peak_if_radiative_eV": 3.21, "emission_width_at_300_K_eV": 0.81}}}, "DD-RSH-CAM": {"method": {"name": "DD-RSH-CAM supercell at one k-point, with the atoms relaxed from where r²SCAN left them after a search in PBEsol, and also from where the other hybrid did, and from its own state with a further hole, and corrected for its size", "program": "Our DFT code, after the semilocal runs in VASP 6.6.1, with our own scripts for the search, the relaxations and the size correction", "known_error": "As it's run here, against 16 measured levels of s and p elements on a site (13 in Si or Ge), this method was 0.10 eV off on average, or 10% of the gap (42% at worst), and mostly too high, where guessing mid-gap is 31% off. That passed our mark. It gave no value for 2 more. The tests of the method as it's run here weren't blind: the calculation, and our rules for which values count, were refined after results on those cases had been seen, though nothing was fitted to them. Localised holes have come out over 1 eV too deep, which for Li in MgO is over 150% of the measured depth."}, "values": {"host_band_gap_eV": 8.08, "stable_charges": [3, 2, 0, -1, -2], "further_charges_may_be_stable": true, "transition_levels": [{"charges": "+3/+2", "above_valence_band_eV": 1.32, "below_conduction_band_eV": 6.76}, {"charges": "+2/0", "above_valence_band_eV": 2.1, "below_conduction_band_eV": 5.98}, {"charges": "0/-1", "above_valence_band_eV": 2.45, "below_conduction_band_eV": 5.63}, {"charges": "-1/-2", "above_valence_band_eV": 2.82, "below_conduction_band_eV": 5.26}], "capture_of_a_carrier": {"charge_before": -1, "captures": "electron", "zero_phonon_line_eV": 5.26, "relaxation_energy_eV": 1.43, "mean_phonon_energy_meV": 67, "huang_rhys_factor": 21.2, "classical_barrier_to_nonradiative_capture_eV": 2.58, "emission_peak_if_radiative_eV": 3.84, "emission_width_at_300_K_eV": 0.79}}}}, "formation_energy_from_the_elements_in_mid_gap": {"about": "The guest comes from its element at 0 K, and any atom that it replaces returns to its own, so no compound limits their chemical potentials. The Fermi level is in the middle of HSE06's gap, and each method has its own lowest charge there. The elements have r²SCAN's structures and magnetic orders in each method, but for weak moments and moves worth under 0.05 eV, and any change that r²SCAN found in a larger supercell is added in each, unless the notes on HSE06 say otherwise. Unless it's noted otherwise, the r²SCAN and rev-vdW-DF2 values are VASP's, shifted by our DFT code's difference from it on single points in r²SCAN. The HSE06 value comes from the same code and supercells as its levels, with no dispersion forces. The rev-vdW-DF2 value comes from single points in VASP on r²SCAN's structures and spins, at each charge within 0.5 eV of the lowest in r²SCAN. HSE06's and rev-vdW-DF2's formation energies haven't been checked against measurements.", "r²SCAN": {"program": "VASP, shifted towards our DFT code", "charge": -2, "energy_eV": 8.44}, "HSE06": {"program": "our DFT code", "charge": -2, "energy_eV": 8.42, "by_charge_with_fermi_level_at_valence_band_top_eV": {"0": 11.96, "−1": 13.12, "−2": 14.71}}, "rev-vdW-DF2": {"program": "VASP, shifted towards our DFT code", "charge": -2, "energy_eV": 8.08}, "agreement": {"on_the_sign": "they agree", "spread_eV": 0.36, "spread_as_percent_of_the_mean_size": 4}}, "explaining_quantities": {"about": "These are for the first supercell, and the charges that came out stable, except those whose energy is only an estimate. Each functional relaxes from the last one's structure, and stops once it's predicted to gain under 8 meV more (16 in r²SCAN, after its first step), so distances may be a few hundredths of an Å off its own minimum, or still the last one's. One k-point can split bonds that should be equal, by as much as 6% for a soft centre in a narrow gap, and so a splitting of that size doesn't show a real distortion. A guest's move off its site may be false too. Orbitals are Kohn–Sham ones at the supercell's one k-point, which misses the band edges, and count from that functional's own valence-band top with no correction for the cell's charge, so they aren't transition levels. The nearest atoms needn't all be bonded.", "host_band_edges_on_r²SCAN's_structure_with_the_mean_potentials_aligned": {"r²SCAN": {"valence_band_top_eV": 0.0, "conduction_band_bottom_eV": 5.12}, "HSE06": {"valence_band_top_eV": -0.83, "conduction_band_bottom_eV": 5.42}}, "host_static_permittivity_in_r²SCAN_principal_values": [11.2, 11.2, 11.2], "r²SCAN": {"moments_and_shares": "within VASP's atomic spheres", "nearest_atoms_of_the_replaced_atom_Å": {"O": [1.92, 1.92, 1.92, 1.92, 1.92, 1.92]}, "by_charge": {"+2": {"is_settled": false, "nearest_atoms_Å": {"O": [2.34, 2.35, 2.38, 2.51, 2.52, 2.54]}, "guest_off_its_site_Å": 0.66, "largest_move_of_a_host_atom_Å": 1.06, "the_cell's_moment_μB": 0, "highest_filled_orbital": {"eV": 0.11, "percent_on_the_guest": 1}, "lowest_empty_orbital": {"eV": 3.21, "percent_on_the_guest": 1}}, "-1": {"is_settled": false, "nearest_atoms_Å": {"O": [2.35, 2.36, 2.37, 2.37, 2.38, 2.4]}, "guest_off_its_site_Å": 0.19, "largest_move_of_a_host_atom_Å": 0.66, "percent_of_the_trapped_carrier_on_the_guest": 3}, "-2": {"is_settled": false, "nearest_atoms_Å": {"O": [2.36, 2.36, 2.36, 2.36, 2.36, 2.36]}, "guest_off_its_site_Å": 0.01, "largest_move_of_a_host_atom_Å": 0.47, "the_cell's_moment_μB": 0, "highest_filled_orbital": {"eV": 0.53, "percent_on_the_guest": 3}, "lowest_empty_orbital": {"eV": 5.48, "percent_on_the_guest": 0}}}}, "HSE06": {"moments_and_shares": "Hirshfeld's and Voronoi's, in our DFT code", "nearest_atoms_of_the_replaced_atom_Å": {"O": [1.93, 1.93, 1.92, 1.93, 1.93, 1.93]}, "by_charge": {"+2": {"is_settled": false, "nearest_atoms_Å": {"O": [2.33, 2.34, 2.37, 2.5, 2.51, 2.55]}, "guest_off_its_site_Å": 0.65, "largest_move_of_a_host_atom_Å": 1.06, "the_cell's_moment_μB": 0, "highest_filled_orbital": {"eV": 0.11, "percent_on_the_guest": 1}, "lowest_empty_orbital": {"eV": 5.77, "percent_on_the_guest": 1}}, "0": {"is_settled": false, "nearest_atoms_Å": {"O": [2.37, 2.38, 2.39, 2.4, 2.41, 2.42]}, "guest_off_its_site_Å": 0.27, "largest_move_of_a_host_atom_Å": 0.72, "the_cell's_moment_μB": 2, "moment_on_the_guest_μB": 0.04, "highest_filled_orbital": {"eV": 0.29, "percent_on_the_guest": 2}, "lowest_empty_orbital": {"eV": 1.95, "percent_on_the_guest": 2}}, "-1": {"is_settled": false, "nearest_atoms_Å": {"O": [2.35, 2.37, 2.37, 2.38, 2.38, 2.39]}, "guest_off_its_site_Å": 0.17, "largest_move_of_a_host_atom_Å": 0.65, "the_cell's_moment_μB": 1, "moment_on_the_guest_μB": 0.02, "highest_filled_orbital": {"eV": 0.43, "percent_on_the_guest": 3}, "lowest_empty_orbital": {"eV": 2.28, "percent_on_the_guest": 2}}, "-2": {"is_settled": false, "nearest_atoms_Å": {"O": [2.36, 2.36, 2.36, 2.36, 2.36, 2.36]}, "guest_off_its_site_Å": 0.0, "largest_move_of_a_host_atom_Å": 0.46, "the_cell's_moment_μB": 0, "highest_filled_orbital": {"eV": 0.5, "percent_on_the_guest": 3}, "lowest_empty_orbital": {"eV": 6.65, "percent_on_the_guest": 0}}}}, "DD-RSH-CAM": {"moments_and_shares": "Hirshfeld's and Voronoi's, in our DFT code", "nearest_atoms_of_the_replaced_atom_Å": {"O": [1.92, 1.92, 1.92, 1.92, 1.92, 1.92]}, "by_charge": {"+4": {"is_settled": false, "nearest_atoms_Å": {"O": [2.34, 2.34, 2.37, 2.41, 2.43, 2.67, 2.71], "Al": [2.79]}, "guest_off_its_site_Å": 1.0, "largest_move_of_a_host_atom_Å": 1.62, "the_cell's_moment_μB": 0, "highest_filled_orbital": {"eV": 0.0, "percent_on_the_guest": 0}, "lowest_empty_orbital": {"eV": 7.71, "percent_on_the_guest": 1}}, "+3": {"nearest_atoms_Å": {"O": [2.34, 2.35, 2.36, 2.46, 2.47, 2.65]}, "guest_off_its_site_Å": 0.65, "largest_move_of_a_host_atom_Å": 1.03, "the_cell's_moment_μB": 1, "moment_on_the_guest_μB": 0.01, "highest_filled_orbital": {"eV": -0.07, "percent_on_the_guest": 1}, "lowest_empty_orbital": {"eV": 4.36, "percent_on_the_guest": 2}}, "+2": {"nearest_atoms_Å": {"O": [2.33, 2.34, 2.36, 2.49, 2.5, 2.53]}, "guest_off_its_site_Å": 0.6, "largest_move_of_a_host_atom_Å": 1.07, "the_cell's_moment_μB": 0, "highest_filled_orbital": {"eV": 0.09, "percent_on_the_guest": 1}, "lowest_empty_orbital": {"eV": 7.93, "percent_on_the_guest": 1}}, "0": {"nearest_atoms_Å": {"O": [2.34, 2.35, 2.36, 2.36, 2.37, 2.37]}, "guest_off_its_site_Å": 0.13, "largest_move_of_a_host_atom_Å": 0.55, "the_cell's_moment_μB": 2, "moment_on_the_guest_μB": 0.06, "highest_filled_orbital": {"eV": 0.32, "percent_on_the_guest": 2}, "lowest_empty_orbital": {"eV": 4.35, "percent_on_the_guest": 4}}, "-1": {"nearest_atoms_Å": {"O": [2.35, 2.35, 2.36, 2.37, 2.37, 2.37]}, "guest_off_its_site_Å": 0.08, "largest_move_of_a_host_atom_Å": 0.52, "the_cell's_moment_μB": 1, "moment_on_the_guest_μB": 0.03, "highest_filled_orbital": {"eV": 0.41, "percent_on_the_guest": 3}, "lowest_empty_orbital": {"eV": 4.5, "percent_on_the_guest": 4}}, "-2": {"nearest_atoms_Å": {"O": [2.37, 2.37, 2.37, 2.37, 2.37, 2.37]}, "guest_off_its_site_Å": 0.0, "largest_move_of_a_host_atom_Å": 0.47, "the_cell's_moment_μB": 0, "highest_filled_orbital": {"eV": 0.5, "percent_on_the_guest": 3}, "lowest_empty_orbital": {"eV": 8.45, "percent_on_the_guest": 0}}}}}, "structure": {"host": {"relaxed_in": "r²SCAN", "relaxed_by": "our DFT code", "cell": {"a": 12.01}, "sites": [["Y", "24c", 0.125, 0, 0.25], ["Al", "16a", 0, 0, 0], ["Al", "24d", 0.375, 0, 0.25], ["O", "96h", 0.0307, 0.0504, 0.649]], "starting_structure": "a measured one from the Crystallography Open Database"}, "defect_in_r²SCAN": {"supercell_vectors_Å": [[6.005, 6.005, -6.005], [6.005, 6.005, 6.005], [6.005, -6.005, -6.005]], "the_16_nearest_atoms_from_the_guest_by_charge_Å": {"+2, not settled": [["O", -2.08, 0.39, 0.99], ["O", 1.8, -0.5, 1.41], ["O", -0.2, -1.25, -2.02], ["O", -1.17, 0.62, 2.13], ["O", 0.78, 2.36, 0.43], ["O", -1.07, -2.13, 0.9], ["Al", 1.08, -0.19, -2.71], ["O", 2.09, 1.02, -1.86], ["Al", -0.24, 3.0, -0.91], ["Y", 2.81, 1.33, 0.65], ["O", -1.46, 2.11, -1.93], ["Al", 2.79, -1.66, 0.61], ["Y", -0.41, -3.23, -0.9], ["O", 1.99, -2.67, -0.62], ["Y", -1.89, -0.12, -2.82], ["Y", -0.62, 2.99, 2.02]], "-1, not settled": [["O", 1.05, 2.08, -0.3], ["O", -0.23, 0.77, 2.22], ["O", 0.49, -0.98, -2.1], ["O", -0.73, -2.22, 0.44], ["O", -2.16, 0.17, -0.98], ["O", 2.18, -0.5, 0.87], ["Y", 0.21, 2.93, 1.57], ["Al", 0.18, 3.01, -1.45], ["Al", -3.08, 1.37, -0.02], ["Y", -2.9, -1.71, 0.13], ["Y", -1.33, -0.22, -3.1], ["Y", 3.15, 1.36, 0.12], ["Y", 0.1, -3.12, -1.43], ["Y", 1.62, -0.14, 3.04], ["Al", -1.38, -0.08, 3.17], ["Al", 1.65, -0.17, -3.08]], "-2, not settled": [["O", -0.89, -2.15, 0.38], ["O", 0.38, -0.88, -2.16], ["O", -2.15, 0.38, -0.88], ["O", -0.38, 0.89, 2.16], ["O", 2.16, -0.37, 0.88], ["O", 0.88, 2.16, -0.38], ["Y", -0.05, -3.01, -1.5], ["Y", -3.02, -1.49, -0.05], ["Y", -1.5, -0.05, -3.02], ["Y", 3.02, 1.5, 0.05], ["Y", 0.05, 3.03, 1.49], ["Y", 1.5, 0.06, 3.02], ["Al", -0.04, -3.12, 1.52], ["Al", 3.12, -1.51, 0.04], ["Al", 1.51, -0.03, -3.12], ["Al", -1.52, 0.05, 3.12]]}}}, "notes": {"on all the methods": ["Charges from +4 to −2 were calculated, in a supercell of 80 atoms whose images lie 10.4 Å apart. There, at one mean-value k-point, away from Γ, VASP relaxed 118 defect structures with PBEsol, and then, with r²SCAN, the best at each charge that the defect held. A relaxation stops, often at its first step in the second functional, once it is predicted to gain under 4 meV more in the first or 8 meV in the second (16 after its first step), and that gain is counted. One that runs out of steps may have up to 50 meV left. The size correction (after Kumagai and Oba) uses a static permittivity of 11.2. Of the structures in PBEsol, 28 began from random distortions on the reported site, at charges of +2, +1 and −2. Where PBEsol left other forms near the best there, the lowest few were relaxed in r²SCAN too. Last, seven in PBEsol began from the best structure of a nearby charge. That stage found no clearly lower state that is counted. Each of two sites of Al had its own search through the charges. The numbers here are for the site Al1, on which the defect costs least in PBEsol at a charge of −2.", "With r²SCAN, VASP also ran the states that are stable or nearly so in a larger supercell, of 160 atoms whose images lie 12.0 Å apart, but not every run there finished and came to rest. So they all keep the first cell's energies.", "At a charge of +3 at least one starting structure didn't settle, or moved atoms too far out for this cell, and is left out.", "The levels on the other site are only for information, and are from r²SCAN's energies, counted from HSE06's valence-band top. On Al2 it costs 0.50 eV more in mid-gap, and has (+4/+1) unsettled at 0.74 eV; (+1/−1) unsettled at 1.76 eV; (−1/−2) at 2.75 eV. So a lower state on another site may have been missed.", "This K has no valence electron left to give once the defect's charge is −2, so at +2 the further holes are on the host's atoms.", "Only the nearest neighbours are listed, so longer bonds may be left out.", "An element's sites are numbered in the order in which the structure lists them.", "Every value leaves out spin–orbit coupling, which in r²SCAN hardly changes the host's gap.", "The host was relaxed with its symmetry kept. On a coarser k-mesh that both codes took, VASP's gap with the supercell's PAW files differs from our DFT code's in HSE06 by +0.012 eV (+0.2%).", "DD-RSH-CAM's share of exact exchange comes from the electronic permittivity in r²SCAN, and wasn't made self-consistent. Fitted to the screening in the random-phase approximation on r²SCAN's bands, its inverse range is 1.45 Å⁻¹.", "The search can still miss a lower structure. In 91 settled defects of a random sample, twelve further random starting structures at each charge that they held lowered the least energy at some Fermi level by over 0.1 eV in 11, in r²SCAN's first supercell. The median of those falls was 0.4 eV (17% of the gap), and the largest 1.9 eV. Counting unstable charges too, 27 of 424 states fell by over 0.1 eV. This record's values include no such further random structures.", "To scale any error here, 0.1 eV is 1.6% of this crystal's gap in HSE06. The tests and other runs of ours that the methods' notes cite mostly used earlier builds of the programs."], "on r²SCAN": ["Aligned by the mean electrostatic potential, HSE06's valence-band top lies 0.83 eV below r²SCAN's, and its conduction-band bottom 0.31 eV above r²SCAN's, whose gap is 5.12 eV with the supercell's settings. Unless it is said below, a deep level stays put while those edges move, so its depth changes by that edge's shift.", "The level (+1/−1) isn't settled: at a charge of +1, its electron might trap itself in so polar a crystal, and no distortion that would trap it was calculated. Whatever that state's energy, the charges +2 and 0 cross 1.08 eV above the valence-band top and 5.18 eV below the conduction-band bottom. At the level (−1/−2) the hole is localised on a pair of O that were 2.58 Å apart. Its energy is taken from the orbital that it empties, in the distorted cell with that orbital filled, since r²SCAN would spread it out, and moves with the valence-band top from r²SCAN to HSE06.", "At a charge of −2, it has 6 O at 2.36 Å, where Al had 6 O at 1.92 Å. At a charge of +2, it has 6 O at 2.34 to 2.54 Å, where Al had 6 O at 1.92 Å, and lies 0.7 Å off the site, and 3 O atoms have moved 0.9 to 1.1 Å off their sites, and two O have formed a bond of 1.48 Å. At a charge of −1 the defect has the localised hole. It is shared by two O, which close from 2.58 to 2.26 Å and hold 46% and 38% of its orbital.", "At a charge of 0 it or the atoms near it can rearrange, but the best such structure that was found misses being stable by 0.65 eV where it comes nearest: it has 6 O at 2.26 to 2.43 Å, where Al had 6 O at 1.92 Å, and lies 0.4 Å off the site, and one O atom has moved 1.2 Å off its site, and two O have formed a bond of 1.49 Å.", "At a charge of −1 the defect can capture an electron from the conduction-band bottom, which frees 4.07 eV. The atoms then move, by 3.1 amu^½ Å in mass-weighted distance, and give 1.43 eV to phonons, so the emission peaks at 2.64 eV. Of that relaxation, 0.37 eV is the correction for the cell's size, mostly for the ions' polarisation beyond it. The motion and its forces are only those within the cell. By the forces that set off that motion, the phonons' mean energy is 67 meV, and so the Huang–Rhys factor is 21. That makes the band 0.73 eV wide at half its height in the cold, and 0.78 eV at 300 K. The two states' parabolas cross 1.2 eV up, which is the classical barrier to capture without light. Any error in HSE06's gap passes into these energies. Stiff modes rule the phonons' mean energy, so the Huang–Rhys factor is a lower bound. The electron is taken from its band's edge, though by this method it first traps itself in this crystal, by perhaps 0.25 eV, which would lower the zero-phonon line by as much. In our tests of an earlier version of this method in GaN, emission peaks were 0.15 to 0.9 eV too low, or 4 to 26% of its gap.", "These further numbers aren't settled. A state at a charge of +1 isn't counted, since this method can't put a further, loosely held hole on the same footing as the trapped first one. If it is counted, then by r²SCAN's own states, at +4, +3, +2, +1, 0, −1 and −2, without the trapped one, (+2/+1) lies 0.85 eV above the valence-band top, and (+1/−2) lies 1.20 eV above the valence-band top.", "There is only a bound on the energy at a charge of +1, so the levels on either side aren't settled. By this method a hole also traps itself in the perfect crystal, by 0.66 eV, so no more than the rest of its depth binds it to the defect.", "These numbers aren't settled, and are only for information. The charges that came out stable are +2, −1 and −2. With the Fermi level at the valence-band top, the formation energy came out at 11.60 eV or less at a charge of +1. A bound isn't a run's energy, but that of the next charge with a weakly bound carrier added. Counted from the valence-band top, the runs put the level (+2/−1) at 0.75 eV.", "O₂ is taken as no richer than at 1000 K and 1 bar, and all else is at 0 K. With the Fermi level less than 1.23 eV below the conduction-band bottom its energy is below zero, so it would form until it had pushed the Fermi level back.", "The supercell's shape and volume were held, and the strain around this K reaches its images, so the formation energies may be too high or too low.", "The size correction reaches 2.9 eV, so the energy at a charge of +4 is less sure. HSE06 often makes so wide a gap too narrow, by a few tenths of an eV or, in the widest, by over 2 eV, so levels may lie further from one edge or both than is given, and one just inside the true gap may be missed. The edges' error also passes into the formation energies of charged states, and of those with a shallow or localised carrier.", "At a charge of +2, some of the holes are in a bond between the host's own O atoms. In r²SCAN the lowest such bond that we found in the perfect crystal, calculated likewise, has its own level (+2/0) 0.23 eV above the valence-band top. The perfect crystal wasn't tried with several such bonds, which may attract each other, so a level at which a second one forms may still be the host's.", "The chemical potentials rest on energies at 0 K in r²SCAN, by our DFT code, of the elements, the host and any competing phases, each relaxed within its symmetry and searched for lower magnetic states in small cells. Those phases were picked from lists of known and predicted crystals by earlier calculations and learned potentials' estimates, so one may have been missed. Unmeasured cells that seem to be only the host with a little of the guest weren't counted.", "Between the charges +2 and −2 this K's Bader charge changes by only 0.02 e, so the carriers that make that difference probably lie mostly on the host's atoms."], "on HSE06": ["Our DFT code then relaxed the perfect cell and ten of the defect's structures in HSE06, on the same lattice. The perfect cell's atoms moved by up to 0.01 Å, which gained 0.02 eV, and the defect's structures were given the same moves beforehand. The valence-band top and the gap of 6.28 eV are HSE06's by our DFT code for the crystal's own cell, whose atoms were relaxed likewise, but on a k-mesh and with its symmetry kept. That widened the gap by 0.03 eV.", "At each structure's end our DFT code searched for a lower electronic state, with the net spin free. The atoms were held in that search, so it can miss a state that is lower only once they have moved. For the states that count it found none more than 0.03 eV lower.", "At a charge of −1 the defect was also relaxed from the structure and spin that it first had in DD-RSH-CAM, which gave no clearly lower state that it holds tightly. At a charge of 0 the defect was also relaxed from this hybrid's state at a charge of −1, with a further hole put on another O nearby, which gave the state that counts, whose gain on relaxing is from there.", "As the Fermi level rises through the gap, the defect's charge seems to go from +2 to 0, then −1, then −2. (+2/0) isn't settled: at a charge of +1, its electron might trap itself in so polar a crystal, and no distortion that would trap it was calculated. Whatever that state's energy, the charges +2 and 0 cross 1.00 eV above the valence-band top and 5.29 eV below the conduction-band bottom. The charge of 0 may not be stable at all, since the state at a charge of +1 may lie lower. (0/−1) lies 1.16 eV above the valence-band top and 5.12 eV below the conduction-band bottom. (−1/−2) lies 1.58 eV above the valence-band top and 4.70 eV below the conduction-band bottom.", "Counting from the valence-band top, the study from r²SCAN's energies, in HSE06's gap of 6.25 eV on r²SCAN's structure, has (+2/−1) unsettled at 0.75 eV; (−1/−2) at 2.18 eV. That study's energy at a charge of −1 isn't plain r²SCAN's, whose self-interaction tends to spread a carrier. The trapped hole's energy is taken from its orbital, as calculated in the same structure without that carrier.", "At a charge of −2, it has 6 O at 2.36 Å, where Al had 6 O at 1.93 Å. At a charge of −1, with one unpaired electron and 86% of the atoms' spin on two O, it has 6 O at 2.35 to 2.39 Å, where Al had 6 O at 1.93 Å. At a charge of 0, with two unpaired electrons and 88% of the atoms' spin on four O, it has 6 O at 2.37 to 2.42 Å, where Al had 6 O at 1.93 Å, and lies 0.3 Å off the site, and 2 O atoms have moved 0.7 Å away from the defect's site. At a charge of +2, it has 6 O at 2.33 to 2.55 Å, where Al had 6 O at 1.93 Å, and lies 0.6 Å off the site, and 4 O atoms have moved 0.8 to 1.1 Å off their sites, and two O have formed a bond of 1.45 Å.", "At a charge of +4 it can rearrange, but the best such structure that was found misses being stable by 0.61 eV where it comes nearest: it has 7 O at 2.34 to 2.68 Å and 1 Al at 2.77 Å, where Al had 6 O at 1.93 Å, and lies 1.0 Å off the site, and one O atom has moved 1.6 Å off its site, and two O have formed a bond of 1.41 Å.", "The defect's own relaxation in HSE06 gained 0.14 eV at +4, 0.11 eV at +2, 0.89 eV at 0, 0.43 eV at −1 and 0.01 eV at −2. With self-interaction taken out, the study in r²SCAN traps a hole 2.18 eV from the valence-band top, at a charge of −1. Methods can differ by half an eV or more on such a carrier, even on one structure.", "At a charge of −1 the defect can capture an electron from the conduction-band bottom, which frees 4.70 eV. The atoms then move, by 3.0 amu^½ Å in mass-weighted distance, and give 1.49 eV to phonons, so the emission peaks at 3.21 eV. Of that relaxation, 0.34 eV is the correction for the cell's size, mostly for the ions' polarisation beyond it. The motion and its forces are only those within the cell. By the forces that set off that motion, the phonons' mean energy is 68 meV, and so the Huang–Rhys factor is 22. That makes the band 0.75 eV wide at half its height in the cold, and 0.81 eV at 300 K. The two states' parabolas cross 1.7 eV up, which is the classical barrier to capture without light. Any error in HSE06's gap passes into these energies. Stiff modes rule the phonons' mean energy, so the Huang–Rhys factor is a lower bound. This hybrid's light, as it's calculated here, wasn't checked against measurement.", "These further numbers aren't settled. States at a charge of +3 and +1 aren't counted, since a carrier is held only weakly or loosely, and a distortion that wasn't calculated might trap it. If they are counted, then by HSE06's own states, at +4, +3, +2, +1, 0, −1 and −2, the metastable (+2/+1) lies 1.21 eV above the valence-band top, the uncounted state at a charge of +1 misses being stable by 0.22 eV and the uncounted state at a charge of +3 misses being stable by 0.10 eV.", "HSE06 often makes so wide a gap too narrow, by a few tenths of an eV or, in the widest, by over 2 eV, so levels may lie further from one edge or both than is given, and one just inside the true gap may be missed.", "The search can miss holes that are trapped on separate anions, and the hybrid was given a further start for them only where its notes say so, on one choice of atoms. So a state with several holes may lie lower than any here, by some tenths of an eV or more, which would move or add levels on the valence band's side.", "At a charge of +2, some of the holes are in a bond between the host's own O atoms. In HSE06 the lowest such bond that we found in the perfect crystal, calculated likewise, has its own level (+2/0) 0.34 eV above the valence-band top. The perfect crystal wasn't tried with several such bonds, which may attract each other, so a level at which a second one forms may still be the host's.", "A further hole began with its spin parallel to the others. "], "on DD-RSH-CAM": ["Our DFT code then relaxed the perfect cell and ten of the defect's structures in DD-RSH-CAM, on the same lattice. The perfect cell's atoms moved by up to 0.02 Å, which gained 0.08 eV, and the defect's structures were given the same moves beforehand. The valence-band top and the gap of 8.08 eV are DD-RSH-CAM's by our DFT code for the crystal's own cell, whose atoms were relaxed likewise, but on a k-mesh and with its symmetry kept. That widened the gap by 0.01 eV. DD-RSH-CAM's share of exact exchange falls from 100% at short range to 29% at long range, which is the inverse of the crystal's electronic permittivity, and is half way between at 0.3 Å.", "At a charge of +4, some of the holes are in a bond between the host's own O atoms. In DD-RSH-CAM the lowest such bond that we found in the perfect crystal, calculated likewise, has its own level (+2/0) 1.56 eV above the valence-band top. The defect's state in DD-RSH-CAM lies 1.38 eV higher than it would with such holes in such bonds far away (by that bond's energy in the first supercell), so they are taken as the host's, and that method counts no charge from +4 up. Whether a charge more positive than +3 is stable isn't known.", "At each structure's end our DFT code searched for a lower electronic state, with the net spin free. The atoms were held in that search, so it can miss a state that is lower only once they have moved. For the states that count it found none more than 0.03 eV lower.", "At a charge of −1 the defect was also relaxed from the structure and spin that it first had in HSE06, which gave no clearly lower state that it holds tightly. At a charge of 0 the defect was also relaxed from this hybrid's state at a charge of −1, with a further hole put on another O nearby, which gave the state that counts, whose gain on relaxing is from there.", "As the Fermi level rises through the gap, the defect's charge seems to go from +4 to +3, then +2, then 0, then −1, then −2. (+4/+3) isn't settled, and came out 0.48 eV above the valence-band top and 7.60 eV below the conduction-band bottom. (+3/+2) lies 1.32 eV above the valence-band top and 6.76 eV below the conduction-band bottom. (+2/0) lies 2.10 eV above the valence-band top and 5.98 eV below the conduction-band bottom. It takes more than one electron at once (negative U), and there the charge +1 lies 0.24 eV higher. (0/−1) lies 2.45 eV above the valence-band top and 5.63 eV below the conduction-band bottom. (−1/−2) lies 2.82 eV above the valence-band top and 5.26 eV below the conduction-band bottom.", "Counting from the valence-band top, the study from r²SCAN's energies, in HSE06's gap of 6.3 eV, has (+2/−1) unsettled at 0.75 eV; (−1/−2) at 2.18 eV. That puts (−1/−2) 4.07 eV below HSE06's conduction-band bottom. That study's energy at a charge of −1 isn't plain r²SCAN's, whose self-interaction tends to spread a carrier. The trapped hole's energy is taken from its orbital, as calculated in the same structure without that carrier.", "At a charge of −2, it has 6 O at 2.37 Å, where Al had 6 O at 1.92 Å. At a charge of −1, with one unpaired electron and 79% of the atoms' spin on one O, it has 6 O at 2.36 Å, where Al had 6 O at 1.92 Å. At a charge of 0, with two unpaired electrons and 80% of the atoms' spin on two O, it has 6 O at 2.34 to 2.37 Å, where Al had 6 O at 1.92 Å. At a charge of +2, it has 6 O at 2.33 to 2.53 Å, where Al had 6 O at 1.92 Å, and lies 0.6 Å off the site, and 4 O atoms have moved 0.8 to 1.1 Å off their sites, and two O have formed a bond of 1.43 Å. At a charge of +3, with one unpaired electron and 86% of the atoms' spin on one O, it has 6 O at 2.34 to 2.65 Å, where Al had 6 O at 1.92 Å, and lies 0.7 Å off the site, and 4 O atoms have moved 0.8 to 1.0 Å off their sites, and two O have formed a bond of 1.43 Å.", "The defect's own relaxation in DD-RSH-CAM gained 0.35 eV at +4, 0.68 eV at +3, 0.24 eV at +2, 0.33 eV at +1, 0.81 eV at 0, 0.81 eV at −1 and 0.02 eV at −2. With self-interaction taken out, the study in r²SCAN traps a hole 2.18 eV from the valence-band top, at a charge of −1. Methods can differ by half an eV or more on such a carrier, even on one structure.", "At a charge of −1 the defect can capture an electron from the conduction-band bottom, which frees 5.26 eV. The atoms then move, by 2.7 amu^½ Å in mass-weighted distance, and give 1.43 eV to phonons, so the emission peaks at 3.84 eV. Of that relaxation, 0.38 eV is the correction for the cell's size, mostly for the ions' polarisation beyond it. The motion and its forces are only those within the cell. By the forces that set off that motion, the phonons' mean energy is 67 meV, and so the Huang–Rhys factor is 21. That makes the band 0.73 eV wide at half its height in the cold, and 0.79 eV at 300 K. The two states' parabolas cross 2.6 eV up, which is the classical barrier to capture without light. Any error in DD-RSH-CAM's gap passes into these energies. Stiff modes rule the phonons' mean energy, so the Huang–Rhys factor is a lower bound. This hybrid's light, as it's calculated here, wasn't checked against measurement.", "In our tests on oxides of Zn, Cd or main-group metals, DD-RSH-CAM's gap was usually wider than the measured one, in nine of them by 0.7 eV on average. So this gap may be too wide, and levels may lie nearer one edge or both than is given.", "The search can miss holes that are trapped on separate anions, and the hybrid was given a further start for them only where its notes say so, on one choice of atoms. So a state with several holes may lie lower than any here, by some tenths of an eV or more, which would move or add levels on the valence band's side.", "At a charge of +3 or +2, some of the holes are in a bond between the host's own O atoms. In DD-RSH-CAM the lowest such bond that we found in the perfect crystal, calculated likewise, has its own level (+2/0) 1.56 eV above the valence-band top. To move two of the defect's holes into one far away would cost 0.48 eV at +3 (by that bond's energy in the first supercell) and 1.03 eV at +2 (by that bond's energy in the first supercell). The perfect crystal wasn't tried with several such bonds, which may attract each other, so a level at which a second one forms may still be the host's.", "A further hole began with its spin parallel to the others. "]}, "run_times": ["HSE06 single point, with a search for lower states, in our DFT code, 2 runs (80 atoms): 160 to 205 s each on 8 vCPUs (AMD EPYC, Intel Xeon).", "HSE06 relaxation, with a search for lower states, in our DFT code, 11 runs (80 atoms): 130 to 5,655 s each on 8 vCPUs (AMD EPYC, Intel Xeon).", "HSE06 band edges of the host in our DFT code (80 atoms): 66 s on 16 vCPUs (AMD EPYC).", "HSE06 relaxation of the host's own cell in our DFT code (80 atoms): 94 s on 8 vCPUs (AMD EPYC).", "HSE06 band edges of the host in our DFT code (80 atoms): 434 s on 8 vCPUs (Intel Xeon).", "DD-RSH-CAM single point, with a search for lower states, in our DFT code, 2 runs (80 atoms): 208 to 325 s each on 8 vCPUs (AMD EPYC, Intel Xeon).", "DD-RSH-CAM relaxation, with a search for lower states, in our DFT code, 11 runs (80 atoms): 237 to 6,920 s each on 8 vCPUs (AMD EPYC, Intel Xeon).", "DD-RSH-CAM band edges of the host in our DFT code (80 atoms): 80 s on 16 vCPUs (AMD EPYC).", "DD-RSH-CAM relaxation of the host's own cell in our DFT code (80 atoms): 570 s on 8 vCPUs (Intel Xeon).", "DD-RSH-CAM band edges of the host in our DFT code (80 atoms): 540 s on 8 vCPUs (Intel Xeon).", "HSE06 single point of a reference in our DFT code, 2 runs (1 atoms): 11 to 16 s each on 8 vCPUs (AMD EPYC).", "r²SCAN single point, with a search for lower states, in our DFT code, 4 runs (80 atoms): 51 to 89 s each on 8 vCPUs (Intel Xeon).", "r²SCAN single point of a reference in our DFT code, 2 runs (1 atoms): 3 to 4 s each on 8 vCPUs (AMD EPYC)."]}